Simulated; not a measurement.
{"formula": "C18H13Br", "space_group": "P-1", "property": "relaxed structure and formation energy", "method": {"name": "r²SCAN+rVV10", "program": "dft", "known_error": "On molecular and organic crystals with hydrogen in our tests, none with a Hubbard U, it put 14 formation energies 0.1 eV per atom below their measured enthalpies, and made volumes 5% too small, on average. Its competing phases and elements may have used any of our builds. Put on one zero, their energies agreed within 0.13 meV per atom in nine of ten, but about one magnetic run in fifty ended in another state."}, "notes": ["The hull is built from a list of measured and predicted phases of these elements, in the same method. Most of those were relaxed by a learned potential and then loosely by DFT, which in a few left the potential's cell as it was.", "The formation energy leaves out zero-point energy, which matters with so much hydrogen.", "The cohesive energy is relative to free atoms, and not to free molecules.", "An organic compound can lie far above the hull and still keep, since its bonds change only over high barriers.", "The groups are judged by their atoms' distances, and leave out bonds to metals.", "A label such as C1 counts that element's sites, in the structure's order.", "The formation energy is relative to graphite, H₂ molecules and solid Br₂.", "Our list of phases has no other structure of this formula, so none was compared.", "In a crystal of molecules, the gap in r²SCAN+rVV10 was typically 35 to 45% narrower than by G₀W₀ in our tests."], "values": {"formation_energy_eV_per_atom": 0.023, "energy_above_hull_meV_per_atom": 161, "cohesive_energy_eV_per_atom": 5.31, "band_gap_eV": 3.42, "gap_is_direct": false, "least_direct_gap_eV": 3.44, "density_g_per_cm3": 1.57, "volume_Å3_per_atom": 10.23, "magnetic_order": "none", "covalent_groups_of_non_metals_per_formula_unit": {"C18H13Br": 1}, "dimensions_of_bonding": 0, "is_polar": false, "nearest_neighbours_Å": {"C–H": 1.08, "C–C": 1.38, "C–Br": 1.9}, "neighbours": {"C1, C2, C3, C5, C6, C7, C8, C11, C13, C15, C16, C17 and C18": "1 H at 1.08 to 1.09 Å and 2 C at 1.38 to 1.40 Å (C–C–C 118 to 122°)", "C4, C9, C12 and C14": "3 C at 1.40 to 1.48 Å", "C10": "2 C at 1.38 Å (121° apart) and 1 Br at 1.90 Å", "H1, H2, H3, H4, H5, H6, H7, H8, H9, H10, H11, H12 and H13": "1 C at 1.08 to 1.09 Å", "Br": "1 C at 1.90 Å"}, "lowest_mixture_of_other_formulas": [{"formula": "CH4", "space_group": "I-43m", "share_of_atoms": 0.469, "formation_energy_eV_per_atom": -0.258, "structure_is_from": "the Materials Project"}, {"formula": "C", "share_of_atoms": 0.469}, {"formula": "HBr", "space_group": "Cmc2_1", "share_of_atoms": 0.062, "formation_energy_eV_per_atom": -0.264, "structure_is_from": "the Materials Project"}], "energy_above_that_mixture_meV_per_atom": 161}, "structure": {"cell": {"a": 6.967, "b": 9.59, "c": 10.211, "alpha": 83.56, "beta": 80.14, "gamma": 77.77}, "sites": [["C", "2i", 0.0101, 0.1771, 0.4424], ["C", "2i", 0.0501, 0.8361, 0.6779], ["C", "2i", 0.0756, 0.7049, 0.4851], ["C", "2i", 0.1953, 0.7295, 0.7286], ["C", "2i", 0.2134, 0.1135, 0.8608], ["C", "2i", 0.2238, 0.6005, 0.5328], ["C", "2i", 0.2275, 0.6071, 0.9502], ["C", "2i", 0.2427, 0.2353, 0.7789], ["C", "2i", 0.2418, 0.7303, 0.8646], ["C", "2i", 0.258, 0.6023, 0.0811], ["C", "2i", 0.2824, 0.6124, 0.6538], ["C", "2i", 0.2898, 0.8484, 0.9132], ["C", "2i", 0.3022, 0.718, 0.1313], ["C", "2i", 0.3202, 0.9786, 0.8265], ["C", "2i", 0.3181, 0.84, 0.0463], ["C", "2i", 0.3828, 0.2244, 0.664], ["C", "2i", 0.4616, 0.9688, 0.711], ["C", "2i", 0.4945, 0.0913, 0.6314], ["H", "2i", 0.0198, 0.0726, 0.2651], ["H", "2i", 0.026, 0.6942, 0.3924], ["H", "2i", 0.1254, 0.0955, 0.4798], ["H", "2i", 0.1042, 0.1224, 0.9505], ["H", "2i", 0.1549, 0.339, 0.8042], ["H", "2i", 0.1877, 0.5167, 0.9143], ["H", "2i", 0.291, 0.509, 0.4757], ["H", "2i", 0.3247, 0.7143, 0.2339], ["H", "2i", 0.3577, 0.93, 0.0837], ["H", "2i", 0.407, 0.3188, 0.5999], ["H", "2i", 0.3959, 0.5302, 0.6926], ["H", "2i", 0.3939, 0.916, 0.457], ["H", "2i", 0.4533, 0.1354, 0.3152], ["Br", "2i", 0.228, 0.4345, 0.1947]], "relaxed_in": "r²SCAN+rVV10", "before_relaxation": {"source": "a measured one from the Crystallography Open Database", "space_group": "P-1", "cell": {"a": 7.273, "b": 9.704, "c": 10.507, "alpha": 84.25, "beta": 79.55, "gamma": 77.97}, "sites": [["C", "2i", 0.0067, 0.175, 0.4259], ["C", "2i", 0.0465, 0.8351, 0.6917], ["C", "2i", 0.0809, 0.7141, 0.4973], ["C", "2i", 0.1885, 0.7332, 0.7361], ["C", "2i", 0.2084, 0.1092, 0.8614], ["C", "2i", 0.222, 0.6149, 0.5405], ["C", "2i", 0.2239, 0.6137, 0.9518], ["C", "2i", 0.2361, 0.2283, 0.7784], ["C", "2i", 0.237, 0.7325, 0.8688], ["C", "2i", 0.2604, 0.6067, 0.0764], ["C", "2i", 0.276, 0.6235, 0.6567], ["C", "2i", 0.2903, 0.8489, 0.9134], ["C", "2i", 0.3083, 0.7206, 0.1232], ["C", "2i", 0.3154, 0.9768, 0.8297], ["C", "2i", 0.3261, 0.8371, 0.0414], ["C", "2i", 0.3711, 0.219, 0.6709], ["C", "2i", 0.4521, 0.9712, 0.7167], ["C", "2i", 0.4784, 0.0915, 0.6384], ["H", "2i", 0.0277, 0.0896, 0.2573], ["H", "2i", 0.0362, 0.7138, 0.4056], ["H", "2i", 0.1049, 0.1048, 0.4574], ["H", "2i", 0.1219, 0.1163, 0.9423], ["H", "2i", 0.1562, 0.3197, 0.7906], ["H", "2i", 0.1926, 0.5315, 0.9238], ["H", "2i", 0.2822, 0.5362, 0.4893], ["H", "2i", 0.3302, 0.7159, 0.211], ["H", "2i", 0.3579, 0.915, 0.0766], ["H", "2i", 0.374, 0.2948, 0.6131], ["H", "2i", 0.3764, 0.5516, 0.6835], ["H", "2i", 0.4138, 0.9191, 0.4398], ["H", "2i", 0.469, 0.118, 0.3066], ["Br", "2i", 0.2321, 0.4433, 0.1877]]}}, "measured": ["Measured at an unlisted temperature: a = 7.273 Å, b = 9.704 Å, c = 10.507 Å, α = 84.25°, β = 79.55° and γ = 77.97° (Journal of Organic Chemistry, 2009; COD 4024920). The relaxed volume is 8.0% smaller. In the measured cell, the relaxed fractional coordinates put every atom but H within 0.19 Å of its measured place, and every H within 0.37 Å. A measured place of H is often rough, above all where it was found with X-rays, which hardly see H and put it too near the atom that it is bonded to."], "notes_on_the_results": {"notes": ["DFT reaches this structure both by itself and after a learned potential has taken the relaxation's first steps. No distortion of lower symmetry was looked for, except any that an order of spins or orbitals brings, so the crystal may be unstable against one.", "Its volume ends 8% smaller than in the measured structure from which it began. The calculation leaves out thermal and zero-point expansion.", "The strongest bonds, judged by their lengths, form separate C₁₈H₁₃Br groups, and the shortest contact between those is H–H at 2.19 Å. Between atoms other than H it is C–C at 3.35 Å.", "No moments survive from a start with parallel spins.", "The band gap is indirect, from the zone-boundary point k = (0.5, 0.5, 0.5) to the zone-boundary point k = (0.5, 0, 0.5). The least direct gap lies at the zone-boundary point k = (0.5, 0.5, 0.5). Here k is in the reciprocal axes of the conventional cell."]}, "run_times": {"relaxation_and_ground_state": ["The learned potential PET-MAD, first guess at the structure, which DFT may not use (64 atoms): 45 s on 4 vCPUs (AMD EPYC).", "r²SCAN+rVV10 single point, 2 runs (64 atoms, 18 k-points, spin-polarised): 13 to 15 s each on 16 vCPUs (AMD EPYC).", "r²SCAN+rVV10 relaxation, 5 runs (64 atoms): from 11 s (18 k-points, 2 steps) to 24 s (60 k-points, 2 steps) on 16 vCPUs, summing to 89 s.", "r²SCAN+rVV10 single point with band energies, 2 runs (64 atoms, 18 k-points): 17 s (bands at 46 k-points) and 26 s (bands at 81 k-points) on 16 vCPUs (AMD EPYC).", "Together these used 46 vCPU-minutes."]}}